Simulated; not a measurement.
{"series": "dissociative adsorption, as the reaction changes (crystal: InN; face: (000-1)-2×2 with metal adatoms; cover of the other sites: none; at an adatom and the nearest rest atom (bare In and bare N))", "what_changes": "the reaction", "about": "These values are gathered from the members' own records, and the series may have further members that aren't given here. A pair of members is compared in the methods that have both. The methods disagree on it if two put it in opposite orders, each by more than any stated margin, and it's otherwise too close to tell if one is within that margin. Signs are counted likewise. A percentage is null where the mean size is within the margin. Agreement between methods doesn't show that they're right.", "quantities": [{"quantity": "the barrier from the lowest earlier minimum on the surface to the saddle, in eV", "methods_and_checks": ["Plane-wave PAW DFT on slabs in the DFT code, with no zero-point terms. A learned potential proposed the structures, r²SCAN+rVV10 converged them, and any other method is a single point on those. This sort of step missed our check against measurements. Against 3 measured activation energies of hydrides' and HCl's sticking on Si(001) and Ge(001), with zero-point terms added and the lowest of our mechanisms for each, r²SCAN+rVV10 was off by 0.33 eV on average (98% of their mean size), and too low in each. On the same structures the error was 0.26 eV (77%) in HSE06-D3(BJ), 0.21 eV (62%) in rev-vdW-DF2, 0.19 eV (57%) in RPBE. An apparent activation energy of sticking is only a rough measure of the saddle's energy from the gas. RPBE has no dispersion term, so can put a state that dispersion binds, as it does a large adsorbed molecule, far too high. The methods' agreement is therefore also counted without it."], "members": [{"member": "Al(CH₃)₃(g) → Al(CH₃)₂* + CH₃*", "r²SCAN+rVV10": 0.02, "HSE06-D3(BJ)": 0.01, "rev-vdW-DF2": 0.02, "RPBE": 0.03}, {"member": "AlCl₃(g) → AlCl₂* + Cl*", "note": "Its own record lists a doubt. Its saddle is very loose, or another motion's.", "r²SCAN+rVV10": 0.74, "HSE06-D3(BJ)": 0.66, "rev-vdW-DF2": 0.7, "RPBE": 0.43}, {"member": "CH₄(g) → CH₃* + H*", "note": "Its own record lists a doubt.", "r²SCAN+rVV10": 0.5, "HSE06-D3(BJ)": 0.53, "rev-vdW-DF2": 0.58, "RPBE": 0.69}, {"member": "C₃H₈(g) → CH(CH₃)₂* + H*", "note": "Its own record lists a doubt.", "r²SCAN+rVV10": 0.4, "HSE06-D3(BJ)": 0.42, "rev-vdW-DF2": 0.45, "RPBE": 0.59}, {"member": "Ga(CH₃)₃(g) → Ga(CH₃)₂* + CH₃*", "r²SCAN+rVV10": 0.02, "HSE06-D3(BJ)": 0.01, "rev-vdW-DF2": 0.01, "RPBE": 0.02}, {"member": "Ga(C₂H₅)₃(g) → Ga(C₂H₅)₂* + C₂H₅*", "note": "Its own record lists a doubt.", "r²SCAN+rVV10": 0.04, "HSE06-D3(BJ)": 0.03, "rev-vdW-DF2": 0.03, "RPBE": 0.05}, {"member": "GaCl₃(g) → GaCl₂* + Cl*", "note": "The path rises with no saddle."}, {"member": "GeH₄(g) → GeH₃* + H*", "note": "A path with no barrier was found."}, {"member": "HCl(g) → Cl* + H*", "note": "A path with no barrier was found."}, {"member": "H₂(g) → H* + H*", "r²SCAN+rVV10": 0.24, "HSE06-D3(BJ)": 0.25, "rev-vdW-DF2": 0.27, "RPBE": 0.37}, {"member": "H₂O(g) → OH* + H*", "note": "A path with no barrier was found."}, {"member": "In(CH₃)₃(g) → In(CH₃)₂* + CH₃*", "note": "A path with no barrier was found."}, {"member": "NH₃(g) → NH₂* + H*", "r²SCAN+rVV10": 0.15, "HSE06-D3(BJ)": 0.17, "rev-vdW-DF2": 0.12, "RPBE": 0.17}, {"member": "N₂H₄(g) → NH₂* + NH₂*", "r²SCAN+rVV10": 1.24, "HSE06-D3(BJ)": 1.58, "rev-vdW-DF2": 1.18, "RPBE": 1.23}, {"member": "N₂H₄(g) → N₂H₃* + H*", "r²SCAN+rVV10": 0.28, "HSE06-D3(BJ)": 0.34, "rev-vdW-DF2": 0.21, "RPBE": 0.27}, {"member": "SiH₄(g) → SiH₃* + H*", "r²SCAN+rVV10": 0.0, "HSE06-D3(BJ)": 0.01, "rev-vdW-DF2": 0.0, "RPBE": 0.0}], "agreement": {"margin": 0.03, "all methods but RPBE": {"on_each_member's_sign": {"agree": 7, "disagree": 0, "too_close_to_tell": 4}, "on_each_pair's_order": {"agree": 48, "disagree": 1, "too_close_to_tell": 6}}, "all methods": {"on_each_member's_sign": {"agree": 7, "disagree": 0, "too_close_to_tell": 4}, "on_each_pair's_order": {"agree": 46, "disagree": 3, "too_close_to_tell": 6}}, "HSE06-D3(BJ) against r²SCAN+rVV10": {"on_each_member's_sign": {"agree": 7, "disagree": 0, "too_close_to_tell": 4}, "on_each_pair's_order": {"agree": 49, "disagree": 0, "too_close_to_tell": 6}, "mean_difference": 0.0345, "mean_absolute_difference_as_percent_of_the_mean_size": 16.5, "mean_absolute_difference_in_changes_between_members_as_percent_of_their_mean_size": 22.6}, "rev-vdW-DF2 against r²SCAN+rVV10": {"on_each_member's_sign": {"agree": 7, "disagree": 0, "too_close_to_tell": 4}, "on_each_pair's_order": {"agree": 48, "disagree": 1, "too_close_to_tell": 6}, "mean_difference": -0.00545, "mean_absolute_difference_as_percent_of_the_mean_size": 10.5, "mean_absolute_difference_in_changes_between_members_as_percent_of_their_mean_size": 12.9}, "RPBE against r²SCAN+rVV10": {"on_each_member's_sign": {"agree": 8, "disagree": 0, "too_close_to_tell": 3}, "on_each_pair's_order": {"agree": 47, "disagree": 3, "too_close_to_tell": 5}, "mean_difference": 0.02, "mean_absolute_difference_as_percent_of_the_mean_size": 24.2, "mean_absolute_difference_in_changes_between_members_as_percent_of_their_mean_size": 33.2}}}, {"quantity": "the largest rise on the whole way from the reactants to the products, any desorption included, in eV", "methods_and_checks": ["Plane-wave PAW DFT on slabs in the DFT code, with no zero-point terms. A learned potential proposed the structures, r²SCAN+rVV10 converged them, and any other method is a single point on those. This sort of step missed our check against measurements. Against 3 measured activation energies of hydrides' and HCl's sticking on Si(001) and Ge(001), with zero-point terms added and the lowest of our mechanisms for each, r²SCAN+rVV10 was off by 0.33 eV on average (98% of their mean size), and too low in each. On the same structures the error was 0.26 eV (77%) in HSE06-D3(BJ), 0.21 eV (62%) in rev-vdW-DF2, 0.19 eV (57%) in RPBE. An apparent activation energy of sticking is only a rough measure of the saddle's energy from the gas. RPBE has no dispersion term, so can put a state that dispersion binds, as it does a large adsorbed molecule, far too high. The methods' agreement is therefore also counted without it."], "members": [{"member": "Al(CH₃)₃(g) → Al(CH₃)₂* + CH₃*", "r²SCAN+rVV10": 0.02, "HSE06-D3(BJ)": 0.01, "rev-vdW-DF2": 0.02, "RPBE": 0.03}, {"member": "AlCl₃(g) → AlCl₂* + Cl*", "note": "Its own record lists a doubt. Its saddle is very loose, or another motion's.", "r²SCAN+rVV10": 0.74, "HSE06-D3(BJ)": 0.66, "rev-vdW-DF2": 0.7, "RPBE": 0.43}, {"member": "CH₄(g) → CH₃* + H*", "note": "Its own record lists a doubt.", "r²SCAN+rVV10": 0.5, "HSE06-D3(BJ)": 0.53, "rev-vdW-DF2": 0.58, "RPBE": 0.76}, {"member": "C₃H₈(g) → CH(CH₃)₂* + H*", "note": "Its own record lists a doubt.", "r²SCAN+rVV10": 0.4, "HSE06-D3(BJ)": 0.42, "rev-vdW-DF2": 0.45, "RPBE": 0.83}, {"member": "Ga(CH₃)₃(g) → Ga(CH₃)₂* + CH₃*", "r²SCAN+rVV10": 0.02, "HSE06-D3(BJ)": 0.01, "rev-vdW-DF2": 0.01, "RPBE": 0.02}, {"member": "Ga(C₂H₅)₃(g) → Ga(C₂H₅)₂* + C₂H₅*", "note": "Its own record lists a doubt.", "r²SCAN+rVV10": 0.04, "HSE06-D3(BJ)": 0.03, "rev-vdW-DF2": 0.03, "RPBE": 0.05}, {"member": "GaCl₃(g) → GaCl₂* + Cl*", "note": "No saddle was found. Its own record lists a doubt. In its lowest product a bond of the surface's own has opened. In its lowest product a fragment is also bonded to a further atom of the surface, and other members may have missed such a form.", "r²SCAN+rVV10": 0.5, "HSE06-D3(BJ)": 0.43, "rev-vdW-DF2": 0.43, "RPBE": 0.18}, {"member": "GeH₄(g) → GeH₃* + H*", "note": "A path with no barrier was found. The rise from the adsorbed complex is unknown."}, {"member": "HCl(g) → Cl* + H*", "note": "No saddle was found.", "r²SCAN+rVV10": 0.0}, {"member": "H₂(g) → H* + H*", "r²SCAN+rVV10": 0.24, "HSE06-D3(BJ)": 0.25, "rev-vdW-DF2": 0.27, "RPBE": 0.37}, {"member": "H₂O(g) → OH* + H*", "note": "No saddle was found.", "r²SCAN+rVV10": 0.0}, {"member": "In(CH₃)₃(g) → In(CH₃)₂* + CH₃*", "note": "No saddle was found.", "r²SCAN+rVV10": 0.0}, {"member": "NH₃(g) → NH₂* + H*", "r²SCAN+rVV10": 0.15, "HSE06-D3(BJ)": 0.17, "rev-vdW-DF2": 0.12, "RPBE": 0.17}, {"member": "N₂H₄(g) → NH₂* + NH₂*", "r²SCAN+rVV10": 1.24, "HSE06-D3(BJ)": 1.58, "rev-vdW-DF2": 1.18, "RPBE": 1.23}, {"member": "N₂H₄(g) → N₂H₃* + H*", "r²SCAN+rVV10": 0.28, "HSE06-D3(BJ)": 0.34, "rev-vdW-DF2": 0.21, "RPBE": 0.27}, {"member": "SiH₄(g) → SiH₃* + H*", "r²SCAN+rVV10": 0.0, "HSE06-D3(BJ)": 0.01, "rev-vdW-DF2": 0.0, "RPBE": 0.07}], "agreement": {"margin": 0.03, "all methods but RPBE": {"on_each_member's_sign": {"agree": 8, "disagree": 0, "too_close_to_tell": 4}, "on_each_pair's_order": {"agree": 57, "disagree": 1, "too_close_to_tell": 8}}, "all methods": {"on_each_member's_sign": {"agree": 8, "disagree": 0, "too_close_to_tell": 4}, "on_each_pair's_order": {"agree": 51, "disagree": 7, "too_close_to_tell": 8}}, "HSE06-D3(BJ) against r²SCAN+rVV10": {"on_each_member's_sign": {"agree": 8, "disagree": 0, "too_close_to_tell": 4}, "on_each_pair's_order": {"agree": 58, "disagree": 0, "too_close_to_tell": 8}, "mean_difference": 0.0258, "mean_absolute_difference_as_percent_of_the_mean_size": 16.2, "mean_absolute_difference_in_changes_between_members_as_percent_of_their_mean_size": 23.7}, "rev-vdW-DF2 against r²SCAN+rVV10": {"on_each_member's_sign": {"agree": 8, "disagree": 0, "too_close_to_tell": 4}, "on_each_pair's_order": {"agree": 57, "disagree": 1, "too_close_to_tell": 8}, "mean_difference": -0.0108, "mean_absolute_difference_as_percent_of_the_mean_size": 10.9, "mean_absolute_difference_in_changes_between_members_as_percent_of_their_mean_size": 13.7}, "RPBE against r²SCAN+rVV10": {"on_each_member's_sign": {"agree": 9, "disagree": 0, "too_close_to_tell": 3}, "on_each_pair's_order": {"agree": 51, "disagree": 7, "too_close_to_tell": 8}, "mean_difference": 0.0233, "mean_absolute_difference_as_percent_of_the_mean_size": 38.3, "mean_absolute_difference_in_changes_between_members_as_percent_of_their_mean_size": 55.8}}}, {"quantity": "the saddle's energy from the gas, in eV", "methods_and_checks": ["Plane-wave PAW DFT on slabs in the DFT code, with no zero-point terms. A learned potential proposed the structures, r²SCAN+rVV10 converged them, and any other method is a single point on those. This sort of step missed our check against measurements. Against 3 measured activation energies of hydrides' and HCl's sticking on Si(001) and Ge(001), with zero-point terms added and the lowest of our mechanisms for each, r²SCAN+rVV10 was off by 0.33 eV on average (98% of their mean size), and too low in each. On the same structures the error was 0.26 eV (77%) in HSE06-D3(BJ), 0.21 eV (62%) in rev-vdW-DF2, 0.19 eV (57%) in RPBE. An apparent activation energy of sticking is only a rough measure of the saddle's energy from the gas. RPBE has no dispersion term, so can put a state that dispersion binds, as it does a large adsorbed molecule, far too high. The methods' agreement is therefore also counted without it."], "members": [{"member": "Al(CH₃)₃(g) → Al(CH₃)₂* + CH₃*", "r²SCAN+rVV10": -3.01, "HSE06-D3(BJ)": -3.28, "rev-vdW-DF2": -2.42, "RPBE": -1.23}, {"member": "AlCl₃(g) → AlCl₂* + Cl*", "note": "Its own record lists a doubt. Its saddle is very loose, or another motion's.", "r²SCAN+rVV10": -3.68, "HSE06-D3(BJ)": -4.19, "rev-vdW-DF2": -3.12, "RPBE": -2.41}, {"member": "CH₄(g) → CH₃* + H*", "note": "Its own record lists a doubt.", "r²SCAN+rVV10": 0.3, "HSE06-D3(BJ)": 0.27, "rev-vdW-DF2": 0.42, "RPBE": 0.76}, {"member": "C₃H₈(g) → CH(CH₃)₂* + H*", "note": "Its own record lists a doubt.", "r²SCAN+rVV10": -0.04, "HSE06-D3(BJ)": -0.11, "rev-vdW-DF2": 0.13, "RPBE": 0.83}, {"member": "Ga(CH₃)₃(g) → Ga(CH₃)₂* + CH₃*", "r²SCAN+rVV10": -2.37, "HSE06-D3(BJ)": -2.6, "rev-vdW-DF2": -1.8, "RPBE": -0.59}, {"member": "Ga(C₂H₅)₃(g) → Ga(C₂H₅)₂* + C₂H₅*", "note": "Its own record lists a doubt.", "r²SCAN+rVV10": -2.51, "HSE06-D3(BJ)": -2.77, "rev-vdW-DF2": -1.97, "RPBE": -0.52}, {"member": "GaCl₃(g) → GaCl₂* + Cl*", "note": "The path rises with no saddle."}, {"member": "GeH₄(g) → GeH₃* + H*", "note": "A path with no barrier was found."}, {"member": "HCl(g) → Cl* + H*", "note": "A path with no barrier was found."}, {"member": "H₂(g) → H* + H*", "r²SCAN+rVV10": 0.14, "HSE06-D3(BJ)": 0.11, "rev-vdW-DF2": 0.18, "RPBE": 0.38}, {"member": "H₂O(g) → OH* + H*", "note": "A path with no barrier was found."}, {"member": "In(CH₃)₃(g) → In(CH₃)₂* + CH₃*", "note": "A path with no barrier was found."}, {"member": "NH₃(g) → NH₂* + H*", "r²SCAN+rVV10": -1.02, "HSE06-D3(BJ)": -1.03, "rev-vdW-DF2": -0.89, "RPBE": -0.44}, {"member": "N₂H₄(g) → NH₂* + NH₂*", "r²SCAN+rVV10": -0.28, "HSE06-D3(BJ)": 0.03, "rev-vdW-DF2": -0.12, "RPBE": 0.49}, {"member": "N₂H₄(g) → N₂H₃* + H*", "r²SCAN+rVV10": -1.24, "HSE06-D3(BJ)": -1.2, "rev-vdW-DF2": -1.09, "RPBE": -0.47}, {"member": "SiH₄(g) → SiH₃* + H*", "r²SCAN+rVV10": -0.77, "HSE06-D3(BJ)": -0.99, "rev-vdW-DF2": -0.55, "RPBE": 0.07}], "agreement": {"margin": 0.03, "all methods but RPBE": {"on_each_member's_sign": {"agree": 9, "disagree": 1, "too_close_to_tell": 1}, "on_each_pair's_order": {"agree": 54, "disagree": 1}}, "all methods": {"on_each_member's_sign": {"agree": 8, "disagree": 3}, "on_each_pair's_order": {"agree": 49, "disagree": 5, "too_close_to_tell": 1}}, "HSE06-D3(BJ) against r²SCAN+rVV10": {"on_each_member's_sign": {"agree": 10, "disagree": 0, "too_close_to_tell": 1}, "on_each_pair's_order": {"agree": 54, "disagree": 1}, "mean_difference": -0.116, "mean_absolute_difference_as_percent_of_the_mean_size": 12.9, "mean_absolute_difference_in_changes_between_members_as_percent_of_their_mean_size": 15.0}, "rev-vdW-DF2 against r²SCAN+rVV10": {"on_each_member's_sign": {"agree": 10, "disagree": 1}, "on_each_pair's_order": {"agree": 55, "disagree": 0}, "mean_difference": 0.295, "mean_absolute_difference_as_percent_of_the_mean_size": 21.2, "mean_absolute_difference_in_changes_between_members_as_percent_of_their_mean_size": 15.0}, "RPBE against r²SCAN+rVV10": {"on_each_member's_sign": {"agree": 8, "disagree": 3}, "on_each_pair's_order": {"agree": 50, "disagree": 4, "too_close_to_tell": 1}, "mean_difference": 1.03, "mean_absolute_difference_as_percent_of_the_mean_size": 73.9, "mean_absolute_difference_in_changes_between_members_as_percent_of_their_mean_size": 42.0}}}, {"quantity": "the adsorption energy, in eV", "methods_and_checks": ["Plane-wave PAW DFT on slabs in the DFT code, with no zero-point terms. A learned potential proposed the structures, r²SCAN+rVV10 converged them, and any other method is a single point on those. This sort of step missed our check against measurements. Against 3 measured activation energies of hydrides' and HCl's sticking on Si(001) and Ge(001), with zero-point terms added and the lowest of our mechanisms for each, r²SCAN+rVV10 was off by 0.33 eV on average (98% of their mean size), and too low in each. On the same structures the error was 0.26 eV (77%) in HSE06-D3(BJ), 0.21 eV (62%) in rev-vdW-DF2, 0.19 eV (57%) in RPBE. An apparent activation energy of sticking is only a rough measure of the saddle's energy from the gas. RPBE has no dispersion term, so can put a state that dispersion binds, as it does a large adsorbed molecule, far too high. The methods' agreement is therefore also counted without it."], "members": [{"member": "Al(CH₃)₃(g) → Al(CH₃)₂* + CH₃*", "r²SCAN+rVV10": -3.03, "HSE06-D3(BJ)": -3.29, "rev-vdW-DF2": -2.44, "RPBE": -1.26}, {"member": "AlCl₃(g) → AlCl₂* + Cl*", "note": "Its own record lists a doubt.", "r²SCAN+rVV10": -4.42, "HSE06-D3(BJ)": -4.84, "rev-vdW-DF2": -3.82, "RPBE": -2.83}, {"member": "CH₄(g) → CH₃* + H*", "note": "Its own record lists a doubt.", "r²SCAN+rVV10": -0.2, "HSE06-D3(BJ)": -0.26, "rev-vdW-DF2": -0.16, "RPBE": 0.07}, {"member": "C₃H₈(g) → CH(CH₃)₂* + H*", "note": "Its own record lists a doubt.", "r²SCAN+rVV10": -0.45, "HSE06-D3(BJ)": -0.54, "rev-vdW-DF2": -0.32, "RPBE": 0.24}, {"member": "Ga(CH₃)₃(g) → Ga(CH₃)₂* + CH₃*", "r²SCAN+rVV10": -2.39, "HSE06-D3(BJ)": -2.62, "rev-vdW-DF2": -1.82, "RPBE": -0.61}, {"member": "Ga(C₂H₅)₃(g) → Ga(C₂H₅)₂* + C₂H₅*", "note": "Its own record lists a doubt.", "r²SCAN+rVV10": -2.55, "HSE06-D3(BJ)": -2.8, "rev-vdW-DF2": -2.0, "RPBE": -0.57}, {"member": "GaCl₃(g) → GaCl₂* + Cl*", "note": "Its own record lists a doubt. In its lowest product a bond of the surface's own has opened. In its lowest product a fragment is also bonded to a further atom of the surface, and other members may have missed such a form.", "r²SCAN+rVV10": -4.32, "HSE06-D3(BJ)": -4.7, "rev-vdW-DF2": -3.71, "RPBE": -2.71}, {"member": "GeH₄(g) → GeH₃* + H*", "r²SCAN+rVV10": -0.39, "HSE06-D3(BJ)": -0.54, "rev-vdW-DF2": -0.28, "RPBE": 0.13}, {"member": "H₂(g) → H* + H*", "r²SCAN+rVV10": -0.1, "HSE06-D3(BJ)": -0.14, "rev-vdW-DF2": -0.09, "RPBE": 0.01}, {"member": "In(CH₃)₃(g) → In(CH₃)₂* + CH₃*", "r²SCAN+rVV10": -2.56, "HSE06-D3(BJ)": -2.8, "rev-vdW-DF2": -1.91, "RPBE": -0.68}, {"member": "NH₃(g) → NH₂* + H*", "r²SCAN+rVV10": -1.18, "HSE06-D3(BJ)": -1.2, "rev-vdW-DF2": -1.01, "RPBE": -0.61}, {"member": "N₂H₄(g) → NH₂* + NH₂*", "r²SCAN+rVV10": -1.52, "HSE06-D3(BJ)": -1.54, "rev-vdW-DF2": -1.3, "RPBE": -0.74}, {"member": "N₂H₄(g) → N₂H₃* + H*", "r²SCAN+rVV10": -1.52, "HSE06-D3(BJ)": -1.55, "rev-vdW-DF2": -1.3, "RPBE": -0.74}, {"member": "SiH₄(g) → SiH₃* + H*", "r²SCAN+rVV10": -0.77, "HSE06-D3(BJ)": -1.0, "rev-vdW-DF2": -0.56, "RPBE": 0.07}], "agreement": {"margin": 0.03, "all methods but RPBE": {"on_each_member's_sign": {"agree": 14, "disagree": 0}, "on_each_pair's_order": {"agree": 88, "disagree": 0, "too_close_to_tell": 3}}, "all methods": {"on_each_member's_sign": {"agree": 9, "disagree": 4, "too_close_to_tell": 1}, "on_each_pair's_order": {"agree": 72, "disagree": 16, "too_close_to_tell": 3}}, "HSE06-D3(BJ) against r²SCAN+rVV10": {"on_each_member's_sign": {"agree": 14, "disagree": 0}, "on_each_pair's_order": {"agree": 88, "disagree": 0, "too_close_to_tell": 3}, "mean_difference": -0.173, "mean_absolute_difference_as_percent_of_the_mean_size": 9.5, "mean_absolute_difference_in_changes_between_members_as_percent_of_their_mean_size": 9.2}, "rev-vdW-DF2 against r²SCAN+rVV10": {"on_each_member's_sign": {"agree": 14, "disagree": 0}, "on_each_pair's_order": {"agree": 89, "disagree": 0, "too_close_to_tell": 2}, "mean_difference": 0.334, "mean_absolute_difference_as_percent_of_the_mean_size": 18.4, "mean_absolute_difference_in_changes_between_members_as_percent_of_their_mean_size": 16.5}, "RPBE against r²SCAN+rVV10": {"on_each_member's_sign": {"agree": 9, "disagree": 4, "too_close_to_tell": 1}, "on_each_pair's_order": {"agree": 72, "disagree": 15, "too_close_to_tell": 4}, "mean_difference": 1.08, "mean_absolute_difference_as_percent_of_the_mean_size": 59.7, "mean_absolute_difference_in_changes_between_members_as_percent_of_their_mean_size": 45.1}}}, {"quantity": "the reaction energy, in eV", "methods_and_checks": ["Plane-wave PAW DFT on slabs in the DFT code, with no zero-point terms. A learned potential proposed the structures, r²SCAN+rVV10 converged them, and any other method is a single point on those. This sort of step missed our check against measurements. Against 3 measured activation energies of hydrides' and HCl's sticking on Si(001) and Ge(001), with zero-point terms added and the lowest of our mechanisms for each, r²SCAN+rVV10 was off by 0.33 eV on average (98% of their mean size), and too low in each. On the same structures the error was 0.26 eV (77%) in HSE06-D3(BJ), 0.21 eV (62%) in rev-vdW-DF2, 0.19 eV (57%) in RPBE. An apparent activation energy of sticking is only a rough measure of the saddle's energy from the gas. RPBE has no dispersion term, so can put a state that dispersion binds, as it does a large adsorbed molecule, far too high. The methods' agreement is therefore also counted without it."], "members": [{"member": "Al(CH₃)₃(g) → Al(CH₃)₂* + CH₃*", "r²SCAN+rVV10": -3.67, "HSE06-D3(BJ)": -4.04, "rev-vdW-DF2": -3.22, "RPBE": -2.33}, {"member": "AlCl₃(g) → AlCl₂* + Cl*", "note": "Its own record lists a doubt.", "r²SCAN+rVV10": -4.41, "HSE06-D3(BJ)": -5.01, "rev-vdW-DF2": -3.77, "RPBE": -3.08}, {"member": "CH₄(g) → CH₃* + H*", "note": "Its own record lists a doubt.", "r²SCAN+rVV10": -2.28, "HSE06-D3(BJ)": -2.55, "rev-vdW-DF2": -2.02, "RPBE": -1.85}, {"member": "C₃H₈(g) → CH(CH₃)₂* + H*", "note": "Its own record lists a doubt.", "r²SCAN+rVV10": -2.29, "HSE06-D3(BJ)": -2.57, "rev-vdW-DF2": -2.04, "RPBE": -1.65}, {"member": "Ga(CH₃)₃(g) → Ga(CH₃)₂* + CH₃*", "r²SCAN+rVV10": -3.27, "HSE06-D3(BJ)": -3.63, "rev-vdW-DF2": -2.84, "RPBE": -1.95}, {"member": "Ga(C₂H₅)₃(g) → Ga(C₂H₅)₂* + C₂H₅*", "note": "Its own record lists a doubt.", "r²SCAN+rVV10": -3.46, "HSE06-D3(BJ)": -3.85, "rev-vdW-DF2": -2.99, "RPBE": -1.84}, {"member": "GaCl₃(g) → GaCl₂* + Cl*", "note": "Its own record lists a doubt. In its lowest product a bond of the surface's own has opened. In its lowest product a fragment is also bonded to a further atom of the surface, and other members may have missed such a form.", "r²SCAN+rVV10": -4.28, "HSE06-D3(BJ)": -4.78, "rev-vdW-DF2": -3.6, "RPBE": -2.87}, {"member": "GeH₄(g) → GeH₃* + H*", "r²SCAN+rVV10": -3.21, "HSE06-D3(BJ)": -3.56, "rev-vdW-DF2": -2.93, "RPBE": -2.76}, {"member": "HCl(g) → Cl* + H*", "r²SCAN+rVV10": -3.8, "HSE06-D3(BJ)": -4.06, "rev-vdW-DF2": -3.42, "RPBE": -3.3}, {"member": "H₂(g) → H* + H*", "r²SCAN+rVV10": -2.69, "HSE06-D3(BJ)": -2.98, "rev-vdW-DF2": -2.39, "RPBE": -2.33}, {"member": "H₂O(g) → OH* + H*", "r²SCAN+rVV10": -2.72, "HSE06-D3(BJ)": -2.88, "rev-vdW-DF2": -2.41, "RPBE": -2.29}, {"member": "In(CH₃)₃(g) → In(CH₃)₂* + CH₃*", "r²SCAN+rVV10": -3.35, "HSE06-D3(BJ)": -3.69, "rev-vdW-DF2": -2.88, "RPBE": -1.97}, {"member": "NH₃(g) → NH₂* + H*", "r²SCAN+rVV10": -2.45, "HSE06-D3(BJ)": -2.66, "rev-vdW-DF2": -2.16, "RPBE": -2.0}, {"member": "N₂H₄(g) → NH₂* + NH₂*", "r²SCAN+rVV10": -2.46, "HSE06-D3(BJ)": -2.6, "rev-vdW-DF2": -2.18, "RPBE": -1.78}, {"member": "N₂H₄(g) → N₂H₃* + H*", "r²SCAN+rVV10": -2.5, "HSE06-D3(BJ)": -2.62, "rev-vdW-DF2": -2.25, "RPBE": -1.87}, {"member": "SiH₄(g) → SiH₃* + H*", "r²SCAN+rVV10": -3.27, "HSE06-D3(BJ)": -3.61, "rev-vdW-DF2": -2.87, "RPBE": -2.29}], "agreement": {"margin": 0.03, "all methods but RPBE": {"on_each_member's_sign": {"agree": 16, "disagree": 0}, "on_each_pair's_order": {"agree": 108, "disagree": 4, "too_close_to_tell": 8}}, "all methods": {"on_each_member's_sign": {"agree": 16, "disagree": 0}, "on_each_pair's_order": {"agree": 84, "disagree": 22, "too_close_to_tell": 14}}, "HSE06-D3(BJ) against r²SCAN+rVV10": {"on_each_member's_sign": {"agree": 16, "disagree": 0}, "on_each_pair's_order": {"agree": 112, "disagree": 1, "too_close_to_tell": 7}, "mean_difference": -0.311, "mean_absolute_difference_as_percent_of_the_mean_size": 9.9, "mean_absolute_difference_in_changes_between_members_as_percent_of_their_mean_size": 18.0}, "rev-vdW-DF2 against r²SCAN+rVV10": {"on_each_member's_sign": {"agree": 16, "disagree": 0}, "on_each_pair's_order": {"agree": 112, "disagree": 3, "too_close_to_tell": 5}, "mean_difference": 0.384, "mean_absolute_difference_as_percent_of_the_mean_size": 12.3, "mean_absolute_difference_in_changes_between_members_as_percent_of_their_mean_size": 18.7}, "RPBE against r²SCAN+rVV10": {"on_each_member's_sign": {"agree": 16, "disagree": 0}, "on_each_pair's_order": {"agree": 87, "disagree": 22, "too_close_to_tell": 11}, "mean_difference": 0.872, "mean_absolute_difference_as_percent_of_the_mean_size": 27.8, "mean_absolute_difference_in_changes_between_members_as_percent_of_their_mean_size": 64.5}}}]}